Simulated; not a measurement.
{"formula": "WSe2", "space_group": "P6_3/mmc", "property": "point defect", "of": {"defect": "interstitial F"}, "method": {"name": "HSE06 supercell at one k-point, with the atoms relaxed from where r²SCAN+rVV10 left them after a search in PBEsol, and corrected for its size, with r²SCAN+rVV10's changes of energy in a larger supercell of 114 atoms", "program": "VASP 6.6.1, with our DFT code for the band gap and the permittivities, and pydefect 0.10.1 for the correction", "known_error": "This sort of defect wasn't checked systematically, but donors' levels deeper than 0.1 eV were 0.3 eV from measured ones on average, and anion vacancies' 0.5 eV; those tests had no larger supercell and no relaxation in the hybrid. This method failed a later check on impurities of many sorts, though it would have passed without the cases in Ge. It missed 11 of 52 measured levels, and we allowed at most a fifth. With each missed one put at a band edge, it was off by 17% of the gap on average, and a guess of mid-gap by 24%. That leaves out 54 more, which it hadn't settled or hadn't been run for. Of the 33 in hosts other than Ge it missed 2, and was off by 9%, against that guess's 24%."}, "notes": ["Charges from +1 to −1 were calculated, in a supercell of 54 atoms whose images lie 9.9 Å apart. There, at one mean-value k-point, away from Γ, VASP relaxed eleven defect structures with PBEsol, and then, with r²SCAN+rVV10, the best at each charge that the defect held. A relaxation stops, often at its first step in the second functional, once it is predicted to gain under 4 meV more in the first or 8 meV in the second, and that gain is counted. One that runs out of steps may have up to 50 meV left. The size correction (after Kumagai and Oba) uses a static permittivity of 6.4 to 14.6 by axis.", "Only its likeliest places were calculated, so a lower one may have been missed. Only the nearest neighbours are listed, so longer bonds may be left out.", "A shallow level's depth isn't the hybrid's own, since the model takes its mass and permittivity from the study in r²SCAN.", "The remaining notes are on the crystal's structure and ground state.", "The gap in r²SCAN+rVV10 is typically 20 to 30% too narrow, by our tests."], "caution": "Some of these results are doubtful; see the notes after them.", "values": {"host_band_gap_eV": 1.52, "stable_charges": [0, -1], "transition_levels": [{"charges": "0/-1", "above_valence_band_eV": 0.09, "below_conduction_band_eV": 1.43, "kind": "shallow acceptor"}]}, "structure": {"cell": {"a": 3.3, "c": 13.149}, "sites": [["W", "2c", "1/3", "2/3", 0.25], ["Se", "4f", "1/3", "2/3", 0.6233]], "relaxed_in": "r²SCAN+rVV10", "starting_structure": "a measured one from the Crystallography Open Database"}, "ground_state": {"method": "r²SCAN+rVV10", "program": "our DFT code", "energy_above_hull_meV_per_atom": 0, "magnetic_order": "none"}, "notes_on_the_results": {"notes": ["VASP then relaxed the perfect cell and three of the defect's structures in HSE06, on the same lattice but without dispersion forces. The perfect cell's atoms moved by up to 0.02 Å, which gained 0.13 eV, and the defect's structures were given the same moves beforehand. The valence-band top is the perfect cell's highest level, moved by r²SCAN's step from its k-point to the true top. The gap of 1.52 eV is HSE06's by our DFT code on r²SCAN's structure, plus the 0.02 eV by which relaxing widened it at the cell's k-point. These values leave out spin–orbit coupling, which narrows the ground state's gap by 0.08 eV.", "With r²SCAN+rVV10, VASP also relaxed the states that are stable or nearly so in a larger supercell, of 114 atoms whose images lie 14.4 Å apart, and corrected them likewise. That changed their energies by +0.06 eV at −1. HSE06 wasn't run in that cell, and its energies at those charges are given the same changes.", "As the Fermi level rises through the gap, the defect's charge goes from 0 to −1. (0/−1) is shallow: no deeper state of its hole was found, and a hydrogen-like model with a calculated band mass of 0.84 free-electron masses binds it by roughly 0.093 eV. No positive state was found to be stable in the gap (though the crossing (+1/−1) lies only 0.09 eV inside the valence band).", "Counting from the valence-band top, the study from r²SCAN+rVV10's energies, in HSE06's gap of 1.50 eV on r²SCAN's structure, has (0/−1) shallow, about 0.093 eV from the valence-band top by a hydrogen-like model.", "At a charge of −1, it has 6 Se at 2.55 to 2.60 Å.", "At a charge of +1 it can rearrange, but the best such structure that was found misses being stable by 0.28 eV where it comes nearest: it has 1 Se at 1.75 Å.", "In HSE06 some of the charge is in a band at a charge of 0, so that state is left out.", "The defect's own relaxation in HSE06 gained 0.06 eV at +1 and 0.00 eV at −1.", "These further numbers aren't settled. A state at a charge of 0 isn't counted, since some of the charge is in a band. If it is counted, then by HSE06's own states, at +1, 0 and −1, (0/−1) lies 0.03 eV above the valence-band top. The energy of so spread a hole depends on the cell. At its one k-point, the perfect crystal's highest filled level lies 0.25 eV below the valence-band top, and the hole gains up to 0.12 eV by exchange with itself.", "The functionals r²SCAN+rVV10, HSE06 and DD-RSH-CAM agree that this defect can turn negative (an acceptor level), and that it is stable at a charge of 0 and −1. A level counts here however deep it is, and needn't dope the crystal. The one level that can be compared is (0/−1): r²SCAN+rVV10, HSE06 and DD-RSH-CAM make it shallow by the same hydrogen-like model, and differ by under 1% of the gap. These results aren't independent: each hybrid starts from r²SCAN+rVV10's structures and spins and tries no other charge, and r²SCAN+rVV10 takes HSE06's band edges.", "Across a series of dopants between the atoms in this crystal, r²SCAN+rVV10, HSE06 and DD-RSH-CAM mostly agree on the trend of the levels that all three give as values. Among 8 dopants, 18 pairs of those levels have the same charges and lie at least 5% of the gap apart in some functional, and all three put 17 of these pairs in the same order. That leaves out any level that one of them doesn't settle, on which they may agree less. On whether a dopant can turn positive, negative, both or neither anywhere in the gap, they agree for 10 of the 11 whose stable charges all three give."]}, "run_times": {"this_property": ["Our DFT code, r²SCAN single point, 2 runs (6 atoms): 4 s (363 k-points) and 6 s (98 k-points) on 4 vCPUs.", "Our DFT code, r²SCAN single point with band energies, 3 runs (6 atoms): from 4 s (98 k-points, bands at 27 k-points) to 15 s (243 k-points, bands at 4 k-points) on 4 vCPUs, summing to 28 s.", "Our DFT code, HSE06 single point with band energies (6 atoms, 128 k-points, bands at 3 k-points): 21 s on 16 vCPUs (AMD EPYC).", "Our DFT code, r²SCAN DFPT Γ-point phonons, permittivity and Born charges with their ground state (6 atoms, 128 k-points, further k-points of its own for the field's response): 44 s on 4 vCPUs (AMD EPYC 9R45).", "pydefect, finite-size charge corrections, 14 runs: 2 to 3 s each on 4 vCPUs, summing to 34 s.", "Its runs, timed or not, include those on the perfect crystal, and the semilocal search for the defect's structures."]}}